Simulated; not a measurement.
{"formula": "La6CoPd3", "space_group": "P2_1/c", "property": "Bader charges", "method": {"name": "r²SCAN, with Bader's analysis of the density", "program": "our DFT code", "known_error": "In our tests on over 100 crystals, our DFT code's and VASP's mean charges of an element differed by 0.01 e in the median, and by about 0.3 e at most, in perchlorates, where our DFT code's match a calculation with all the electrons."}, "notes": ["Sites are numbered by element in the order of the structure's list, and are given only where an element's atoms differ by 0.05 e or more.", "A Bader charge is not an oxidation state: in a salt it's usually smaller, and in an alloy it also counts how the atoms share the space.", "Our own script averages the atoms' charges, and gives any maximum of the density on a bond between two like atoms of a non-metal or metalloid to those atoms.", "Electrons between the atoms, as in an electride, count as an atom's unless the density has a maximum there.", "The remaining notes are on the crystal's structure and ground state.", "r²SCAN puts the magnetic metals Cr, Fe and Co too low in energy beside many of their compounds, so one that has been made can seem unstable, most of all where that element is among its competing phases."], "structure": {"cell": {"a": 7.025, "b": 7.699, "c": 12.848, "beta": 122.3}, "sites": [["La", "4e", 0.0891, 0.1914, 0.4206], ["La", "4e", 0.2358, 0.6678, 0.4305], ["La", "4e", 0.3984, 0.0572, 0.2448], ["Co", "2a", 0, 0, 0], ["Pd", "2d", 0.5, 0, 0.5], ["Pd", "4e", 0.2011, 0.1049, 0.7488]], "relaxed_in": "r²SCAN", "starting_structure": "a calculated one from the Alexandria database"}, "values": {"mean_charges_e": {"La": 1.14, "Co": -1.64, "Pd": -1.73}, "charges_of_unlike_sites_e": {"La1": 1.15, "La2": 1.1, "La3": 1.16, "Pd1": -1.62, "Pd2": -1.78}, "mean_basin_volumes_Å3": {"La": 27.6, "Co": 25.5, "Pd": 34.2}}, "ground_state": {"method": "r²SCAN", "program": "our DFT code", "energy_above_hull_meV_per_atom": 68, "magnetic_order": "none"}, "run_times": {"this_property": ["Our DFT code, r²SCAN single point with Bader charges (20 atoms, 168 k-points): 95 s on 16 vCPUs (Intel Xeon)."]}}